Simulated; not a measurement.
{"formula": "In2O3", "crystal": "In2O3", "space_group": "Ia-3", "property": "how much a point defect lowers the lattice thermal conductivity", "of": {"defect": "Sn on In's site", "site": "8a (0, 0, 0)", "charge": 1, "unpaired_electrons": 0, "guest's_distance_from_that_site_in_r²SCAN_Å": 0.0, "masses_amu": {"Sn": 118.7, "In": 114.8}, "1e20_per_cm3_as_percent_of_the_atoms": 0.13}, "series": ["Defects on In's site in In2O3, at a charge of +1, as scatterers of heat", "Sn on In's site in In2O3, at each charge, as a scatterer of heat", "Sn on In's site in different crystals, at a charge of +1, as a scatterer of heat"], "method": {"programs": "VASP 6.6.1 for the forces, phono3py 4.13 for three-phonon scattering and the Boltzmann equation, FourPhonon 1.3 for four-phonon scattering, and our own scripts for the sum over the three lowest branches, isotope scattering (by Tamura's formula), relaxations, force constants and T-matrix", "steps": ["The defect's spin and starting structure were taken from a separate search of ours in VASP, among several structures. By that search's energies in r²SCAN, set against HSE06's band edges, this is its stable charge for Fermi levels from 0 to 2.58 eV above the valence-band top, in a gap of 2.61 eV.", "It was relaxed in r²SCAN in supercells of 80 and 160 sites, and from r²SCAN's structure in HSE06 and in PBEsol in 80, each at that method's own lattice constants, in a uniform background charge. Its distances and stretching constants are given for the large supercell in r²SCAN, and for the small one in the other two.", "In each of those, force constants were calculated for the guest and its first neighbours, and for any far-moved or spin-bearing atoms and their neighbours, by moves of ±0.02 Å, with symmetry used for equivalent atoms. In r²SCAN's small supercell that was done for the nearest 13 atoms, out to about the second neighbours, and every method takes the outer ones' part from there. HSE06 and PBEsol take the change from the small supercell to the large one from r²SCAN. Further out, to about 9 Å, the change in the force constants comes from the defect's strain and the pure crystal's third-order constants.", "Each phonon's rate of scattering is the T-matrix's, which holds to all orders for one defect in an endless crystal (after Mingo and others, 2010). It's averaged over the defect's orientations, multiplied by the concentration, and added to the phonon's other rates. A rate that is given for a frequency is a weighted mean over the phonons within about 12% of it, each scaled to it as the fourth power (or within about 20% and as the square, for the pure crystal's). So near a sharp resonance it can be far from the rate at that very frequency. Mass and bonds interfere, so their separate parts don't add up to the whole. A resonance here is a frequency at which one scattering channel's phase shift rises through an odd multiple of π/2, where that channel scatters as strongly as it can. It may be sharp or very broad, and is counted only if the shift goes on by at least 0.1π before it falls back. The shifts are found with the crystal's spectrum smoothed over about 0.2% of its highest frequency, so a resonance that needs a sharper feature of that spectrum, such as a flat band's edge, isn't counted. In 200 tests on coarser grids of frequencies and wavevectors, 96% gave the same result within 3%. In the others the lowest resonance moved by up to 60%, or was found on only one grid.", "The pure crystal was relaxed in each method, at 0 K and with no thermal expansion. HSE06's was relaxed in r²SCAN with the hybrid's change in the forces and stress added, as found in a supercell of 80 atoms.", "Its harmonic force constants come from moving each atom by ±0.02 Å, in r²SCAN in a supercell of 160 atoms. HSE06's and PBEsol's are those, plus the method's own difference from r²SCAN in 80 atoms. Each supercell has one k-point, away from Γ, and a cutoff of 420 eV. The dipoles' long-range part has VASP's Born charges in PBEsol, and the electronic permittivity in r²SCAN from our DFT code. It's multiplied by 1.06 in HSE06 and 0.88 in PBEsol, as fitted to their distant force constants.", "Its third- and fourth-order constants were fitted to the forces in small, randomly shaken supercells, in r²SCAN and in PBEsol. HSE06 has no fit of its own. It takes r²SCAN's, with the third order multiplied by 1.03, the ratio of the two methods' cubic forces in one shaken supercell.", "The conductivity is the lattice's alone, with three-phonon, four-phonon and natural isotope scattering, and is a mean over directions unless one is named. Relaxation times were summed over a mesh of 343 wavevectors, except in the three lowest branches, which our own script summed over 6,000 distinct ones that crowd towards Γ. There the three- and four-phonon rates are interpolated, with the three-phonon ones near Γ calculated on meshes two and four times as fine. For longer waves than were calculated, both are taken to fall as the square of the frequency. What the full solution of the Boltzmann equation adds to the relaxation times' result was taken from a mesh of 125 wavevectors, and the tunnelling between branches was added."], "known_error": "This method missed our pass mark against measurements at 300 K. For 11 impurities that give few free carriers, r²SCAN's added thermal resistivity is typically off by a factor of 1.6, either way, where the mark was 1.5. The worst three are off by 2.5 to 3, and the conductivity itself typically by 22%. Of 21 pairs of their samples that differ clearly, 15 are in the right order. A twelfth impurity gave no result. No oxide is in that check. It's much worse for dopants that give free carriers. For five in Si, 3C-SiC and GaN, the measured added resistivity is typically four times r²SCAN's, and can be far more, probably because the carriers' own scattering is left out. So these values aren't those of a crystal with that many free carriers. The change in the force constants is cut off beyond the nearest atoms, in every method alike. Against r²SCAN's own forces for a frozen sound wave, on ten dopants, that put the bonds' part of the scattering off by about 10% in the middle of the acoustic band, and by a typical factor of 1.5 (2.7 at worst) at the lowest frequencies tested, either way. Against published calculations of 12 defects, r²SCAN's added resistivity is within 40% for nine. For three shallow dopants it's about two to four times smaller than theirs, which we haven't explained."}, "results": {"r²SCAN": {"mean_conductivity_at_300_K_without_free_carriers_W_per_m_K": {"pure": 12.9, "1e17 per cm³": 12.9, "1e18 per cm³": 12.9, "1e19 per cm³": 12.9, "1e20 per cm³": 12.7, "1e21 per cm³": 11.5}, "defects_per_cm3_that_lower_it_by": {"a tenth": 9.2e+20, "half": "over 1e21"}, "with_1e20_defects_per_cm3": {"fall_at_300_K_percent": 1.4, "added_thermal_resistivity_at_300_K_m_K_per_kW": 1.1, "conductivity_at_300_K_with_part_of_the_scattering_W_per_m_K": {"the change of mass alone": 12.9, "the change of the bonds alone": 12.7}, "other_conductivities_W_per_m_K": {"at 200 K": {"pure": 22.4, "with_defects": 21.8}, "at 400 K": {"pure": 9.29, "with_defects": 9.2}, "at 600 K": {"pure": 6.12, "with_defects": 6.09}, "with boundaries that limit free paths to 20 nm, at 300 K": {"pure": 3.85, "with_defects": 3.79}, "with boundaries that limit free paths to 100 nm, at 300 K": {"pure": 6.41, "with_defects": 6.3}, "with boundaries that limit free paths to 1000 nm, at 300 K": {"pure": 10.1, "with_defects": 9.98}}, "below_which_half_of_the_heat_is_carried_by_relaxation_times_at_300_K": {"frequency_THz": {"pure": 1.6}, "free_path_nm": {"pure": 140}}, "mean_scattering_rates_of_phonons_at_300_K_per_ns": {"0.5 THz": {"by_the_defects": 0.0021, "by_their_mass_alone": 1.8e-05, "by_their_bonds_alone": 0.0021, "in_the_pure_crystal": 4.0}, "1 THz": {"by_the_defects": 0.031, "by_their_mass_alone": 0.0003, "by_their_bonds_alone": 0.032, "in_the_pure_crystal": 14}, "1.5 THz": {"by_the_defects": 0.16, "by_their_mass_alone": 0.0017, "by_their_bonds_alone": 0.16, "in_the_pure_crystal": 30}, "2 THz": {"by_the_defects": 0.51, "by_their_mass_alone": 0.0068, "by_their_bonds_alone": 0.54, "in_the_pure_crystal": 52}, "3 THz": {"by_the_defects": 5.3, "by_their_mass_alone": 0.12, "by_their_bonds_alone": 5.7, "in_the_pure_crystal": 110}, "4 THz": {"by_the_defects": 12, "by_their_mass_alone": 0.11, "by_their_bonds_alone": 13, "in_the_pure_crystal": 190}}}, "lowest_resonance": {"frequency_THz": 3.7}, "the_guest's_neighbours": [{"to": "6 O", "distance_Å": 2.09, "stretching_constant_eV_per_Å2": 6.5}], "In's_neighbours_in_the_pure_crystal": [{"to": "6 O", "distance_Å": 2.19, "stretching_constant_eV_per_Å2": 4.3}], "principal_stiffnesses_against_moving_that_atom_alone_eV_per_Å2": {"Sn": [17.7, 27.2, 27.2], "In in the pure crystal": [10.5, 19.1, 19.1]}}, "HSE06": {"mean_conductivity_at_300_K_without_free_carriers_W_per_m_K": {"pure": 12.3, "1e17 per cm³": 12.3, "1e18 per cm³": 12.3, "1e19 per cm³": 12.3, "1e20 per cm³": 12.1, "1e21 per cm³": 11.1}, "defects_per_cm3_that_lower_it_by": {"a tenth": "over 1e21", "half": "over 1e21"}, "with_1e20_defects_per_cm3": {"fall_at_300_K_percent": 1.2, "added_thermal_resistivity_at_300_K_m_K_per_kW": 1.0, "conductivity_at_300_K_with_part_of_the_scattering_W_per_m_K": {"the change of mass alone": 12.3, "the change of the bonds alone": 12.1}, "other_conductivities_W_per_m_K": {"at 200 K": {"pure": 21.1, "with_defects": 20.7}, "at 400 K": {"pure": 8.93, "with_defects": 8.85}, "at 600 K": {"pure": 5.99, "with_defects": 5.96}, "with boundaries that limit free paths to 20 nm, at 300 K": {"pure": 3.85, "with_defects": 3.79}, "with boundaries that limit free paths to 100 nm, at 300 K": {"pure": 6.29, "with_defects": 6.19}, "with boundaries that limit free paths to 1000 nm, at 300 K": {"pure": 9.77, "with_defects": 9.64}}, "below_which_half_of_the_heat_is_carried_by_relaxation_times_at_300_K": {"frequency_THz": {"pure": 1.6}, "free_path_nm": {"pure": 130}}, "mean_scattering_rates_of_phonons_at_300_K_per_ns": {"0.5 THz": {"by_the_defects": 0.0016, "by_their_mass_alone": 1.7e-05, "by_their_bonds_alone": 0.0016, "in_the_pure_crystal": 4.2}, "1 THz": {"by_the_defects": 0.024, "by_their_mass_alone": 0.00028, "by_their_bonds_alone": 0.025, "in_the_pure_crystal": 14}, "1.5 THz": {"by_the_defects": 0.13, "by_their_mass_alone": 0.0016, "by_their_bonds_alone": 0.13, "in_the_pure_crystal": 32}, "2 THz": {"by_the_defects": 0.43, "by_their_mass_alone": 0.0062, "by_their_bonds_alone": 0.46, "in_the_pure_crystal": 55}, "3 THz": {"by_the_defects": 4.5, "by_their_mass_alone": 0.11, "by_their_bonds_alone": 4.8, "in_the_pure_crystal": 120}, "4 THz": {"by_the_defects": 14, "by_their_mass_alone": 0.11, "by_their_bonds_alone": 15, "in_the_pure_crystal": 210}}}, "lowest_resonance": {"frequency_THz": 3.7}, "the_guest's_neighbours": [{"to": "6 O", "distance_Å": 2.09, "stretching_constant_eV_per_Å2": 6.3}], "In's_neighbours_in_the_pure_crystal": [{"to": "6 O", "distance_Å": 2.18, "stretching_constant_eV_per_Å2": 4.2}], "principal_stiffnesses_against_moving_that_atom_alone_eV_per_Å2": {"Sn": [17.8, 27.4, 27.4], "In in the pure crystal": [10.6, 19.2, 19.2]}}, "PBEsol": {"mean_conductivity_at_300_K_without_free_carriers_W_per_m_K": {"pure": 12.2, "1e17 per cm³": 12.2, "1e18 per cm³": 12.2, "1e19 per cm³": 12.2, "1e20 per cm³": 12.0, "1e21 per cm³": 11.0}, "defects_per_cm3_that_lower_it_by": {"a tenth": "over 1e21", "half": "over 1e21"}, "with_1e20_defects_per_cm3": {"fall_at_300_K_percent": 1.3, "added_thermal_resistivity_at_300_K_m_K_per_kW": 1.1, "conductivity_at_300_K_with_part_of_the_scattering_W_per_m_K": {"the change of mass alone": 12.2, "the change of the bonds alone": 12.0}, "other_conductivities_W_per_m_K": {"at 200 K": {"pure": 21.1, "with_defects": 20.6}, "at 400 K": {"pure": 8.81, "with_defects": 8.72}, "at 600 K": {"pure": 5.85, "with_defects": 5.82}, "with boundaries that limit free paths to 20 nm, at 300 K": {"pure": 3.67, "with_defects": 3.61}, "with boundaries that limit free paths to 100 nm, at 300 K": {"pure": 6.1, "with_defects": 6.0}, "with boundaries that limit free paths to 1000 nm, at 300 K": {"pure": 9.62, "with_defects": 9.48}}, "below_which_half_of_the_heat_is_carried_by_relaxation_times_at_300_K": {"frequency_THz": {"pure": 1.5}, "free_path_nm": {"pure": 130}}, "mean_scattering_rates_of_phonons_at_300_K_per_ns": {"0.5 THz": {"by_the_defects": 0.0021, "by_their_mass_alone": 2e-05, "by_their_bonds_alone": 0.0021, "in_the_pure_crystal": 4.2}, "1 THz": {"by_the_defects": 0.031, "by_their_mass_alone": 0.00033, "by_their_bonds_alone": 0.032, "in_the_pure_crystal": 14}, "1.5 THz": {"by_the_defects": 0.16, "by_their_mass_alone": 0.0019, "by_their_bonds_alone": 0.16, "in_the_pure_crystal": 31}, "2 THz": {"by_the_defects": 0.51, "by_their_mass_alone": 0.0079, "by_their_bonds_alone": 0.54, "in_the_pure_crystal": 56}, "3 THz": {"by_the_defects": 6.4, "by_their_mass_alone": 0.16, "by_their_bonds_alone": 6.9, "in_the_pure_crystal": 120}, "4 THz": {"by_the_defects": 10, "by_their_mass_alone": 0.13, "by_their_bonds_alone": 11, "in_the_pure_crystal": 190}}}, "lowest_resonance": {"frequency_THz": 3.5}, "the_guest's_neighbours": [{"to": "6 O", "distance_Å": 2.1, "stretching_constant_eV_per_Å2": 6.0}], "In's_neighbours_in_the_pure_crystal": [{"to": "6 O", "distance_Å": 2.19, "stretching_constant_eV_per_Å2": 4.2}], "principal_stiffnesses_against_moving_that_atom_alone_eV_per_Å2": {"Sn": [16.2, 25.1, 25.1], "In in the pure crystal": [9.8, 18.2, 18.2]}}}, "agreement": "At 300 K, 1e20 of these defects per cm³ lower the mean conductivity by 1.4% in r²SCAN, 1.2% in HSE06 and 1.3% in PBEsol. So the methods agree closely on the added resistivity, whose largest value is 1.11 times the smallest. Beside that of the In that it replaces, the guest's mean stiffness is 48% higher in r²SCAN, 48% higher in HSE06 and 44% higher in PBEsol. In every method the change of the bonds alone scatters more than that of mass. The lowest resonance is at 3.7 THz in r²SCAN, 3.7 THz in HSE06 and 3.5 THz in PBEsol.", "structure": {"host": {"cell_in_Å": {"r²SCAN": {"a": 10.176}, "HSE06": {"a": 10.151}, "PBEsol": {"a": 10.17}}, "sites_in_r²SCAN": [["In", "8a", 0.0, 0.0, 0.0], ["In", "24d", 0.2838, 0.0, 0.25], ["O", "48e", 0.0954, 0.1402, 0.6321]], "starting_structure": "a measured one from the Crystallography Open Database"}, "the_guest's_place_in_r²SCAN_as_fractions_of_the_cell": [0.0, 0.0, 0.0], "nearby_atoms_in_r²SCAN_in_Å_from_the_guest_with_x_along_a_and_y_in_the_plane_of_a_and_b": [["Sn", 0.0, 0.0, 0.0], ["O", 0.89, -1.37, -1.31], ["O", -1.31, 0.89, -1.37], ["O", -1.37, -1.31, 0.89], ["O", -0.89, 1.37, 1.31], ["O", 1.31, -0.89, 1.37], ["O", 1.37, 1.31, -0.89], ["In", 2.2, 0.01, -2.55], ["In", -2.2, -0.01, 2.55], ["In", -2.55, 2.2, 0.01], ["In", 2.55, -2.2, -0.01], ["In", 0.01, -2.55, 2.2], ["In", -0.01, 2.55, -2.2]]}, "notes": {"on all the methods": ["These values are for this defect alone, spread at random, with no clusters or precipitates. The higher concentrations may be far more than the crystal can dissolve.", "A charged defect comes with free carriers or with other defects that balance its charge, and their own scattering is left out, as is any heat that carriers conduct. For a shallow dopant, the free carriers can scatter more than the dopant does.", "The charge's pull on the ions is included only within the supercell. In 16 tests in r²SCAN, carrying it on to 11 Å by Coulomb's law typically raised the added resistivity by about 10% (from −4 to +21%), so it's probably a little low here, unless other charges screen that pull. The rates at the lowest frequencies typically rose by half, and at most nearly threefold, while some others fell. In 56 more tests it moved the lowest resonance by over 10% in about a tenth, and at most by a factor of two.", "Spin–orbit coupling is left out.", "In r²SCAN, the added resistivity at 1e20 per cm³ changes by 2.9% without the finest mesh of wavevectors, by relaxation times, and by 6.2% if the second neighbours' own force constants come from the strain alone.", "The pure crystal's own force constants and scattering rates were calculated once beforehand, in 3,267 core-hours, which the runs below leave out.", "VASP prints its BRMIX warning once in a charged cell's first, rough run, since that starts from neutral atoms' density. That one is harmless."]}, "run_times": ["r²SCAN relaxation in VASP (80 atoms): 760 s on 16 vCPUs (AMD EPYC).", "r²SCAN force constants in VASP (80 atoms): 1,801 s on 16 vCPUs (AMD EPYC).", "the change in the force constants, and the supercell's stability, 4 runs: 2 to 3 s each on 4 vCPUs (AMD EPYC).", "r²SCAN relaxation in VASP (160 atoms): 3,745 s on 32 vCPUs (AMD EPYC).", "r²SCAN force constants in VASP, 2 runs (160 atoms): 3,007 to 5,024 s each on 32 vCPUs (AMD EPYC).", "the T-matrix, and the Boltzmann equation in phono3py, 3 runs: 254 to 299 s each on 16 vCPUs (Intel Xeon).", "the scattering's phase shifts, for any resonances, 3 runs: 87 to 96 s each on 16 vCPUs (AMD EPYC, Intel Xeon).", "HSE06 relaxation in VASP (80 atoms): 648 s on 32 vCPUs (Intel Xeon).", "HSE06 force constants in VASP, 2 runs (80 atoms): 1,695 to 2,187 s each on 32 vCPUs (AMD EPYC).", "PBEsol relaxation in VASP (80 atoms): 123 s on 16 vCPUs (Intel Xeon).", "PBEsol force constants in VASP (80 atoms): 656 s on 16 vCPUs (AMD EPYC)."]}